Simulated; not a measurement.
{"formula": "La3SiN4F", "space_group": "Pnma", "property": "lattice thermal conductivity", "of": {"temperature_K": 300}, "method": {"name": "the phonons' Boltzmann equation with three-phonon, four-phonon and isotope scattering, and wave-like tunnelling between branches, on forces from r²SCAN", "program": "The DFT code, phono3py 4.13 and FourPhonon 1.3, with our own scripts for the force constants", "known_error": "In our test of r²SCAN near 300 K on 44 crystals that are bonded in three dimensions, it lay typically 13% above single crystals' measured values and 50% above polycrystals', and one in ten was off by a factor of 2."}, "notes": ["The crystal is taken as perfectly ordered, and any mixing of its elements on one kind of site, as in a solid solution, would usually lower the conductivity, and greatly if their masses differ widely.", "The conductivity is a mean over directions, for the perfect lattice as it is at 0 K, whether or not that survives to this temperature.", "The force constants were fitted to the forces in 40 randomly displaced supercells, with Born charges found by perturbation theory with r²SCAN.", "The strongest bonds set the cubic forces' share, which says little of a loosely held atom.", "The carriers' medians are weighted by the heat that each mode carries, and that of the free path needn't be the product of the other two. These medians follow whichever modes still carry the heat, so more scattering can raise them.", "Branches are counted from the lowest at each wavevector.", "The phonons' mesh has 125 wavevectors, and a listed mode's share of the heat is that of all its equivalent wavevectors together. The modes nearest Γ also stand for the longer waves that the mesh misses, so their shares, and those of the lowest frequencies, depend on the mesh.", "Tunnelling between branches is in the conductivity, and is left out of the shares of the heat and of the medians.", "An element's sites are numbered in the order in which the structure lists them.", "Wavevectors q are in the reciprocal axes of the conventional cell.", "The remaining notes are on the crystal's structure and ground state.", "The gap in r²SCAN is typically 20 to 30% too narrow, by our tests."], "structure": {"cell": {"a": 9.936, "b": 7.739, "c": 6.9}, "sites": [["La", "4c", 0.0335, 0.25, 0.0861], ["La", "8d", 0.1624, 0.0253, 0.5995], ["Si", "4c", 0.3935, 0.25, 0.809], ["N", "4c", 0.2232, 0.25, 0.8731], ["N", "4c", 0.4925, 0.25, 0.0199], ["N", "8d", 0.0777, 0.5568, 0.1906], ["F", "4c", 0.2736, 0.25, 0.3378]], "relaxed_in": "r²SCAN", "starting_structure": "a calculated one from the Materials Project"}, "values": {"conductivity_W_per_m_K": 2.4, "conductivity_by_axis_W_per_m_K": {"a": 2.8, "b": 2.3, "c": 2.2}, "isotopically_pure_conductivity_W_per_m_K": 2.5, "conductivity_in_100_nm_grains_W_per_m_K": 1.9, "conductivity_by_axis_within_one_100_nm_grain_W_per_m_K": {"a": 2.2, "b": 1.9, "c": 1.7}, "frequency_below_which_heat_is_carried_in_100_nm_grains_cm-1": {"50%": 63, "90%": 324}, "percent_of_heat_by_the_lowest_three_branches_in_100_nm_grains": 60, "lattice_thermal_diffusivity_mm2_per_s": 1.1, "isochoric_heat_capacity_MJ_per_m3_K": 2.22, "heat_carriers": {"median_free_path_nm": 25, "median_speed_km_per_s": 2.7, "median_lifetime_ps": 7.2, "percent_of_heat_capacity_that_carries_half_the_heat": 0.58}, "frequency_below_which_heat_is_carried_cm-1": {"50%": 52, "90%": 260}, "percent_of_heat_by_frequency_cm-1": {"0 to 50": 44, "50 to 100": 35, "100 to 150": 6, "150 to 200": 3, "200 to 250": 2, "250 to 300": 2, "300 to 350": 2, "350 to 400": 1, "400 to 450": 2, "over 450": 4}, "percent_of_heat_by_branch": {"1": 26, "2": 22, "3": 20, "4": 3, "5": 1, "6": 1, "7 to 108": 27}, "modes_that_carry_the_most_heat": [{"branch": 3, "at": "q = (1/5, 0, 0)", "equivalent_wavevectors": 2, "frequency_cm-1": 40, "speed_km_per_s": 5.8, "lifetime_ps": 18, "percent_of_heat": 5.0}, {"branch": 3, "at": "q = (1/5, 0, 1/5)", "equivalent_wavevectors": 4, "frequency_cm-1": 63, "speed_km_per_s": 5.1, "lifetime_ps": 7.9, "percent_of_heat": 4.2}, {"branch": 3, "at": "q = (0, 1/5, 0)", "equivalent_wavevectors": 2, "frequency_cm-1": 52, "speed_km_per_s": 5.6, "lifetime_ps": 11, "percent_of_heat": 4.0}, {"branch": 3, "at": "q = (0, 0, 1/5)", "equivalent_wavevectors": 2, "frequency_cm-1": 49, "speed_km_per_s": 4.8, "lifetime_ps": 12, "percent_of_heat": 3.6}, {"branch": 2, "at": "q = (1/5, 0, 0)", "equivalent_wavevectors": 2, "frequency_cm-1": 22, "speed_km_per_s": 3.2, "lifetime_ps": 41, "percent_of_heat": 3.6}, {"branch": 1, "at": "q = (0, 0, 1/5)", "equivalent_wavevectors": 2, "frequency_cm-1": 31, "speed_km_per_s": 3.1, "lifetime_ps": 23, "percent_of_heat": 3.1}, {"branch": 1, "at": "q = (1/5, 0, 1/5)", "equivalent_wavevectors": 4, "frequency_cm-1": 35, "speed_km_per_s": 2.9, "lifetime_ps": 17, "percent_of_heat": 2.9}, {"branch": 1, "at": "q = (1/5, 1/5, 1/5)", "equivalent_wavevectors": 8, "frequency_cm-1": 39, "speed_km_per_s": 2.6, "lifetime_ps": 12, "percent_of_heat": 2.8}], "heat_capacity_weighted_anharmonic_linewidth_percent_of_frequency": 2.7, "cubic_forces_at_classical_thermal_displacements_percent_of_harmonic": 14, "four_phonon_percent_of_heat_carrying_phonons_scattering": 7, "tunnelling_percent_of_conductivity": 17}, "ground_state": {"method": "r²SCAN", "program": "dft", "energy_above_hull_meV_per_atom": 0, "magnetic_order": "none"}, "notes_on_the_results": {"notes": ["The conductivity would be 6% higher without four-phonon scattering, and unchanged in the relaxation-time approximation.", "Our own correction for the longest sound waves, which phono3py's mesh samples poorly, gives 16% of the conductivity.", "The grains' walls are taken to scatter every phonon. The conductivity in grains includes 0.40 W/(m K) of tunnelling, which was calculated again with the walls' scattering added to the modes' widths. The values by axis within one grain include tunnelling.", "Tunnelling isn't calculated again for the mean values without four-phonon scattering and with one isotope of each element, but is held at 0.40 W/(m K).", "By the fitted force constants, the lowest optical mode at Γ is 73 cm⁻¹, with 83% of its kinetic energy on La (74% on La2); and the lowest mode of the waves that double the cell, at q = (1/2, 0, 0), is 51 cm⁻¹, moving the atoms mostly along b, with 84% of its kinetic energy on La (55% on La2 and 29% on La1). A mode can be low because its atoms are heavy, so these shares needn't show which atom is held most loosely.", "A separate calculation of its harmonic spectrum, by frozen waves, found no imaginary mode at its own wavevectors."]}, "run_times": {"this_property": ["Drawing of randomly displaced supercells: 2 s on 4 vCPUs (AMD EPYC).", "r²SCAN single point, 44 runs: from 16 s (108 atoms, 2 k-points) to 2.0 min (180 atoms, 6 k-points) on 16 vCPUs (AMD EPYC), summing to 26 min.", "r²SCAN DFPT permittivity and Born charges with their ground state (36 atoms, 36 k-points, further k-points of its own for the field's response): 46 s on 16 vCPUs (AMD EPYC).", "phono3py and FourPhonon, phonon Boltzmann transport with three-phonon scattering and randomly sampled four-phonon processes, after a fit of force constants to given forces (36 atoms, 125 three-phonon q-points): 4.7 min on 16 vCPUs (Intel Xeon).", "Together these used 8.5 vCPU-hours."]}}